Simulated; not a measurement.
{"formula": "CsICl2", "space_group": "R-3m", "property": "infrared spectrum", "method": {"name": "r²SCAN+rVV10, from the harmonic vibrations at Γ and the Born charges, with the response to a field in r²SCAN", "program": "dft", "known_error": "In our tests of r²SCAN on 200 measured infrared and Raman lines of 41 crystals, half of the frequencies were within 1.6% and nine in ten within 7%, soft ones worst, but no intensity was compared with a measurement."}, "notes": ["By symmetry, the optical modes are A1g + Eg, seen in Raman spectra alone; and 2A2u + 2Eu, seen in infrared spectra alone.", "Only a few kinds of bond are examined in naming a mode's motion, so it may also stretch others.", "The lines are at their harmonic, transverse frequencies. Stability away from Γ wasn't calculated. Intensities are areas, averaged over directions and for a mole of the formula as it's written. A relative one has the largest as 100, and is null where symmetry forbids the line. Brackets give the direction of the field that is absorbed. Only the main shares of the kinetic energy are given.", "The values leave out spin–orbit coupling.", "The remaining notes are on the crystal's structure and ground state.", "The gap of a halide in r²SCAN+rVV10 is typically 25 to 35% too narrow, by our tests."], "values": {"infrared_active_lines": 4, "strongest_line_cm-1": 216, "its_intensity_km_per_mol": 486, "total_intensity_km_per_mol": 584, "highest_polar_longitudinal_frequency_cm-1": 294, "lines": [{"frequency_cm-1": 55, "symmetry": "A2u (∥ c)", "relative_intensity": 4, "raman_active": false, "kinetic_energy": "Cs 60%, I 26%"}, {"frequency_cm-1": 65, "symmetry": "Eu (⊥ c)", "relative_intensity": 8, "raman_active": false, "kinetic_energy": "Cs 59%, I 34%"}, {"frequency_cm-1": 102, "symmetry": "Eg", "relative_intensity": null, "raman_active": true, "kinetic_energy": "Cl 100%", "motion": "turns ICl₂ groups"}, {"frequency_cm-1": 127, "symmetry": "Eu (⊥ c)", "relative_intensity": 7, "raman_active": false, "kinetic_energy": "Cl 72%, I 27%", "motion": "bends ICl₂ groups"}, {"frequency_cm-1": 216, "symmetry": "A2u (∥ c)", "relative_intensity": 100, "raman_active": false, "kinetic_energy": "Cl 65%, I 35%", "motion": "stretches I–Cl antisymmetrically"}, {"frequency_cm-1": 265, "symmetry": "A1g", "relative_intensity": null, "raman_active": true, "kinetic_energy": "Cl 100%", "motion": "stretches I–Cl symmetrically"}]}, "structure": {"cell": {"a": 6.219, "c": 12.279}, "sites": [["Cs", "3a", 0, 0, 0], ["I", "3b", 0, 0, 0.5], ["Cl", "6c", 0, 0, 0.2919]], "relaxed_in": "r²SCAN+rVV10", "starting_structure": "a measured one from the Crystallography Open Database"}, "ground_state": {"method": "r²SCAN+rVV10", "program": "dft", "energy_above_hull_meV_per_atom": 0, "magnetic_order": "none"}, "notes_on_the_results": {"notes": ["The Born charges, as means over directions and each element's atoms, are 1.42 for Cs, 1.19 for I and −1.30 for Cl. A line's dipole needn't follow from the mean Born charges, since their principal values run from −0.16 to 3.88 for I and from −2.62 to −0.64 for Cl."]}, "run_times": {"this_property": ["r²SCAN+rVV10 finite-difference Γ-point phonons with their ground state (4 atoms, 5×5×5 k-mesh): 18 s on 16 vCPUs (Intel Xeon).", "r²SCAN DFPT permittivity and Born charges with their ground state (4 atoms, 5×5×5 k-mesh, further k-points of its own for the field's response): 13 s on 4 vCPUs (AMD EPYC).", "Together these used 5.7 vCPU-minutes."]}}